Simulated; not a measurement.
{"formula": "W2MoSe4S2", "space_group": "P3m1", "property": "effective masses", "method": {"name": "r²SCAN+rVV10 without spin–orbit coupling or phonons, as the bare bands' conductivity masses, averaged over each edge's carriers at 300 K", "program": "The DFT code and BoltzTraP2 26.3.1", "known_error": "In our tests against HSE06 with spin–orbit coupling, r²SCAN's mean masses were 8% off for the electrons of 12 semiconductors and 13% off for the holes of nine, which were mostly too light."}, "notes": ["A carrier's mass is the harmonic mean over directions.", "The distance to the next band is the least at one k-point, among the states within 0.1 eV of the edge.", "Spin–orbit coupling on its heavy atoms can change the masses markedly.", "Values are capped at 50 mₑ. A heavier mass is only rough, and the interpolation's noise can make it far too light.", "The remaining notes are on the crystal's structure and ground state.", "With spin–orbit coupling a gap in r²SCAN+rVV10 is usually too narrow, so it needn't be nearer the real one than the gap without."], "caution": "Some of these results are doubtful; see the notes after them.", "structure": {"cell": {"a": 3.254, "c": 19.984}, "sites": [["W", "1a", 0, 0, 0], ["W", "1b", "1/3", "2/3", 0.32], ["Mo", "1a", 0, 0, 0.6505], ["Se", "1a", 0, 0, 0.2358], ["Se", "1a", 0, 0, 0.4042], ["Se", "1b", "1/3", "2/3", 0.5667], ["Se", "1b", "1/3", "2/3", 0.7344], ["S", "1b", "1/3", "2/3", 0.0768], ["S", "1b", "1/3", "2/3", 0.9232]], "relaxed_in": "r²SCAN+rVV10", "starting_structure": "a calculated one from the Alexandria database"}, "values": {"electron_mass_mₑ": 0.43, "electron_masses_by_direction_mₑ": {"in the ab plane": 0.29, "along c": "over 50"}, "electron_density_of_states_mass_mₑ": 1.1, "effective_density_of_conduction_states_at_300_K_per_cm3": 3e+19, "conduction_bottom_at": "K", "distance_to_the_next_conduction_band_eV": 0.61, "hole_mass_mₑ": 1.1, "hole_masses_by_direction_mₑ": {"in the ab plane": 0.85, "along c": 2.5}, "hole_density_of_states_mass_mₑ": 1.0, "effective_density_of_valence_states_at_300_K_per_cm3": 2.5e+19, "valence_top_at": "A", "distance_to_the_next_valence_band_eV": 0.17}, "ground_state": {"method": "r²SCAN+rVV10", "program": "dft", "energy_above_hull_meV_per_atom": 21, "magnetic_order": "none"}, "notes_on_the_results": {"notes": ["Electrons, whose edge lies at K: 0.29 mₑ in the ab plane and over 48000 along c, with a harmonic mean of 0.43. Their density-of-states mass, with all bands and valleys, is 1.13 mₑ. At the edge's own wavevector, the next band lies 0.67 eV higher. Among the states within 0.1 eV of the edge, that vertical distance falls to about 0.61 eV.", "With spin–orbit coupling the conduction bottom is at H, so the electrons' masses may differ from these.", "With spin–orbit coupling the valence top is at H, so the holes' masses may differ from these.", "The remaining notes are on the crystal's structure and ground state.", "At its size, the gap in r²SCAN+rVV10 is typically 20 to 40% too narrow, by our tests, and can be under half the real one."]}, "run_times": {"this_property": ["r²SCAN+rVV10 single point with band energies, 2 runs (9 atoms, 144 k-points): 11 s (bands at 1 k-point) and 23 s (bands at 48 k-points) on 4 vCPUs (AMD EPYC).", "r²SCAN+rVV10 single point with band energies, 5 runs (9 atoms, 144 k-points): from 9 s (bands at 126 k-points) to 27 s (bands at 320 k-points) on 16 vCPUs (AMD EPYC), summing to 80 s.", "BoltzTraP2, band interpolation and Boltzmann transport (9 atoms, 3 bands, 337 irreducible k-points): 21 s on 4 vCPUs (AMD EPYC).", "Together these used 25 vCPU-minutes."]}}